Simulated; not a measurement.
{"formula": "Li3ClF2", "space_group": "Immm", "property": "band gap", "method": {"name": "HSE06, without phonons or spin–orbit coupling, but for the values that name the coupling", "program": "dft"}, "notes": ["HSE06's band edges were sought on its k-mesh, at points where the ground state's bands lie at or near their edges, and where its own levels pointed to a narrower gap. So a place that symmetry doesn't fix is usually taken from those bands, and is only rough.", "Coordinates of k are in the reciprocal axes of the conventional cell."], "structure": {"cell": {"a": 3.374, "b": 3.843, "c": 10.316}, "sites": [["Li", "2a", 0, 0, 0], ["Li", "4j", 0.5, 0, 0.2868], ["Cl", "2c", 0.5, 0.5, 0], ["F", "4i", 0, 0, 0.1901]], "relaxed_in": "r²SCAN", "starting_structure": "a calculated one from the Alexandria database"}, "values": {"band_gap_eV": 8.16, "gap_type": "indirect", "valence_top_at": "near k = (0, 0.42, 0.98)", "conduction_bottom_at": "Γ", "least_direct_gap_eV": 8.3, "least_direct_gap_at": "Γ", "band_gap_with_spin_orbit_eV": 8.16}, "ground_state": {"method": "r²SCAN", "program": "dft", "energy_above_hull_meV_per_atom": 29, "band_gap_eV": 7.49, "magnetic_order": "none"}, "notes_on_the_results": {"notes": ["Spin–orbit coupling doesn't change the gap in r²SCAN on this structure, and so is taken not to change HSE06's."], "on_the_method": {"known_error": "In our tests on 19 halides to which it gave over 6 eV, HSE06 was 2 eV narrower than the measured gap on average."}}, "run_times": {"this_property": ["HSE06 single point with band energies (6 atoms, 72 k-points, bands at 2 k-points): 8 s on 16 vCPUs (Intel Xeon).", "r²SCAN+SOC single point with band energies (6 atoms, 144 k-points, with a search for the band edges over many further k-points): 5 s on 16 vCPUs (Intel Xeon).", "Together these used 3.5 vCPU-minutes.", "Of these, the runs added for a study of the band edges with spin–orbit coupling (methods run: r²SCAN+SOC) used 80 vCPU-seconds.", "A calculation may also rest on runs that weren't added for it."]}}